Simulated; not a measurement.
{"material": "Pt(111) on HfSiO₄(100) (zircon structure)", "family": "metal films on oxides and halides", "design": {"metal": "Pt(111)", "substrate": "HfSiO4(100)"}, "interface": "Pt(111) on HfSiO₄(100) (zircon structure)", "metal_structure": "fcc", "model": "A clean film on a clean face, at 0 K. It is strained to a common cell with at least six of its atoms to a layer, and never to a smaller one or a multiple of that, even where the two lattices match, so it usually meets the face at many different sites. The work of adhesion is the work to part them, or twice the metal's surface energy if that is less. The contact angle follows from it by the Young–Dupré equation.", "method": "r²SCAN+rVV10 with PAW at 450 eV, in the DFT code. The learned potential PET-MAD searched for the face's reconstruction and the film's placing, and DFT relaxed the lowest that it found, with the ceramic's lower half held and the film's outer layers rigid. There is no dipole correction. Each material's crystal and surface energy, and an insulator's band edges, were calculated once beforehand, and aren't among this design's timed runs.", "check_against_measurements": {"summary": "The work of adhesion was compared with published wetting, mostly read at second hand (Harding 1970, Ogino 1973, Li 1992, Gladkikh 2015, and others). Nearly all is of liquid drops, whose works were divided by 0.78, the median ratio of the liquids' measured tensions to the calculated surface energies. On 46 pairs, changes were 0.73 J/m² off, against 0.84 for predicting none, but changes of substrate alone were no better than predicting none, and Fe, Co and Ni on silica came out about 1 J/m² too low. So the least change is supported only for a change of metal. A single contact angle, fitted to all pairs, does better, at 0.60. Pairs that reacted in the laboratory were left out, though some are allowed here, such as Ti on MgO. The angle was not scored, and the height and the barrier are unchecked. Three pairs that were found later, on Y₂O₃ and BaTiO₃, were missed by 0.4 to 0.6 J/m², and leave those figures nearly as they are. Only 16 of the listed crystals were compared, so the rest are unchecked, as are films of Sb, Bi and compounds.", "properties": {"work of adhesion": {"bar": "missed, with an error in a change of 0.73 J/m² where at most 0.45 was allowed, and 73% of signs right where 80% were needed", "least_change_taken_as_resolved": "0.8 J/m²"}}, "failed": {"a work of adhesion's change between two substrates": "an error in a change of 0.68 J/m², against a bar of 0.45 and 0.60 for predicting no change"}}, "warnings": ["To fit the cell, the film is strained by over 7% in one direction, far more than a thick film would hold. The work to part is that strained film's, while the metal's surface energy, which sets the contact angle and caps the work of adhesion, is the unstrained one."], "work_of_adhesion_J_per_m2": 0.91, "work_to_part_J_per_m2": 0.91, "work_to_part_before_sides_relax_J_per_m2": 1.3, "work_to_part_by_PET_MAD_J_per_m2": 0.45, "given_back_as_sides_relax_J_per_m2": {"film": 0.1, "ceramic": 0.3}, "contact_angle_degrees": 125, "metal_surface_energy_J_per_m2": 2.1, "ceramic_surface_energy_mean_of_both_faces_J_per_m2": 1.37, "first_layer_above_highest_ceramic_atom_angstrom": 2.01, "first_layer_to_nearest_ceramic_atom": {"Pt–O": {"least_angstrom": 2.11, "mean_angstrom": 2.76, "film_atoms": 12, "film_atoms_near_the_least": 4, "near_means_within_angstrom": 0.35}, "Pt–Hf": {"least_angstrom": 2.86, "mean_angstrom": 3.61, "film_atoms": 12, "film_atoms_near_the_least": 1, "near_means_within_angstrom": 0.35}, "Pt–Si": {"least_angstrom": 3.24, "mean_angstrom": 3.65, "film_atoms": 12, "film_atoms_near_the_least": 6, "near_means_within_angstrom": 0.35}}, "in_the_top_angstrom_of_a_cell_of_the_bare_face": "2 O", "area_angstrom2": 78.3, "film_principal_strains": [0.0743, -0.0895], "angle_as_laid_between_film_shortest_in_plane_bond_and_face_shortest_repeat_degrees": 0.0, "k_mesh": [4, 2, 1], "electron_barrier_with_HSE06_edges_eV": 3.47, "ceramic_HSE06_gap_on_its_mesh_eV": 7.3, "barrier_range_over_the_middle_atoms_eV": 0.54, "barrier_definition": "The bulk's HSE06 conduction edge, lined up on the electrostatic potential at the slab's middle atoms, less the slab's r²SCAN+rVV10 Fermi level. The range is the span of those atoms' line-ups. That span is between single sites of a thin, relaxed slab, and isn't the mean's error. In 173 test designs the innermost atoms alone moved the mean by at most about 0.25 eV.", "bulk_HSE06_and_r2SCAN_edges_seconds_on_16_CPUs": 36, "structure_relaxed_by_PET_MAD": {"cell_angstrom": [[5.964, 0.0, 0.0], [0.0, 13.133, 0.0], [0.0, 0.0, 28.774]], "elements": ["O", "O", "O", "O", "Hf", "Hf", "Si", "Si", "O", "O", "O", "O", "Hf", "Hf", "Si", "Si", "O", "O", "O", "O", "O", "O", "O", "O", "O", "O", "O", "O", "Hf", "Hf", "Si", "Si", "O", "O", "O", "O", "Hf", "Hf", "Si", "Si", "O", "O", "O", "O", "O", "O", "O", "O", "O", "O", "O", "O", "Hf", "Hf", "O", "O", "Si", "Si", "O", "O", "Hf", "Hf", "Si", "Si", "O", "O", "O", "O", "O", "O", "O", "O", "Pt", "Pt", "Pt", "Pt", "Pt", "Pt", "Pt", "Pt", "Pt", "Pt", "Pt", "Pt", "Pt", "Pt", "Pt", "Pt", "Pt", "Pt", "Pt", "Pt", "Pt", "Pt", "Pt", "Pt", "Pt", "Pt", "Pt", "Pt", "Pt", "Pt", "Pt", "Pt", "Pt", "Pt", "Pt", "Pt", "Pt", "Pt", "Pt", "Pt", "Pt", "Pt", "Pt", "Pt", "Pt", "Pt", "Pt", "Pt"], "positions_angstrom": [[2.48, 1.641, 5.5], [2.48, 8.208, 5.5], [3.483, 4.925, 5.5], [3.483, 11.491, 5.5], [5.156, 4.925, 6.723], [5.156, 11.491, 6.723], [3.689, 1.642, 6.557], [3.689, 8.208, 6.557], [4.838, 2.825, 6.553], [4.838, 9.391, 6.553], [4.838, 0.458, 6.553], [4.838, 7.025, 6.553], [0.808, 1.642, 6.723], [0.808, 8.208, 6.723], [2.274, 4.925, 6.557], [2.274, 11.491, 6.557], [1.126, 6.108, 6.553], [1.126, 12.674, 6.553], [1.126, 3.742, 6.553], [1.126, 10.308, 6.553], [2.705, 1.642, 7.901], [2.705, 8.208, 7.901], [3.259, 4.925, 7.901], [3.259, 11.492, 7.901], [5.618, 4.925, 8.747], [5.618, 11.492, 8.747], [0.346, 1.642, 8.747], [0.346, 8.208, 8.747], [2.237, 1.642, 9.956], [2.237, 8.208, 9.956], [0.746, 4.925, 9.956], [0.746, 11.492, 9.956], [1.82, 6.139, 9.956], [1.82, 12.706, 9.956], [1.82, 3.711, 9.956], [1.82, 10.277, 9.956], [3.728, 4.925, 9.956], [3.728, 11.492, 9.956], [5.219, 1.642, 9.956], [5.219, 8.208, 9.956], [4.144, 2.856, 9.956], [4.144, 9.423, 9.956], [4.144, 0.427, 9.956], [4.144, 6.994, 9.956], [5.637, 4.925, 11.186], [5.637, 11.491, 11.187], [0.325, 1.642, 11.196], [0.329, 8.209, 11.174], [2.67, 1.638, 12.043], [2.662, 8.204, 12.015], [3.308, 4.893, 12.035], [3.308, 11.52, 12.042], [5.225, 4.936, 13.23], [5.22, 11.472, 13.234], [4.842, 2.856, 13.269], [4.799, 9.396, 13.268], [3.767, 1.637, 13.248], [3.686, 8.202, 13.283], [4.844, 0.42, 13.266], [4.809, 7.018, 13.271], [0.787, 1.637, 13.286], [0.711, 8.206, 13.196], [2.254, 4.954, 13.278], [2.252, 11.456, 13.286], [1.13, 6.132, 13.209], [1.17, 12.675, 13.339], [1.175, 3.733, 13.34], [1.131, 10.277, 13.212], [2.666, 1.633, 14.427], [2.481, 8.191, 14.371], [3.405, 5.1, 14.408], [3.394, 11.329, 14.43], [4.831, 3.798, 16.531], [7.593, 3.751, 16.571], [6.219, 5.969, 16.31], [4.787, 8.15, 16.452], [9.161, 5.9, 16.438], [7.667, 8.192, 16.375], [6.187, 10.37, 16.287], [4.835, 12.566, 16.552], [9.235, 10.417, 16.464], [7.602, 12.583, 16.565], [6.17, 1.601, 16.188], [9.246, 1.613, 16.449], [4.733, 2.204, 18.705], [7.724, 2.211, 18.768], [6.245, 4.433, 18.815], [4.753, 6.61, 18.725], [9.235, 4.391, 18.788], [7.803, 6.595, 18.699], [6.318, 8.758, 18.667], [4.812, 10.954, 18.781], [9.249, 8.825, 18.691], [7.735, 10.976, 18.771], [6.244, 13.187, 18.807], [9.232, 13.155, 18.759], [4.787, 0.683, 21.007], [7.769, 0.683, 21.007], [6.278, 2.872, 21.007], [4.787, 5.06, 21.007], [9.26, 2.872, 21.007], [7.769, 5.06, 21.007], [6.278, 7.249, 21.007], [4.787, 9.438, 21.007], [9.26, 7.249, 21.007], [7.769, 9.438, 21.007], [6.278, 11.627, 21.007], [9.26, 11.627, 21.007], [4.787, 3.601, 23.274], [7.769, 3.601, 23.274], [6.278, 5.79, 23.274], [4.787, 7.979, 23.274], [9.26, 5.79, 23.274], [7.769, 7.979, 23.274], [6.278, 10.168, 23.274], [4.787, 12.357, 23.274], [9.26, 10.168, 23.274], [7.769, 12.357, 23.274], [6.278, 1.412, 23.274], [9.26, 1.412, 23.274]]}, "structure_relaxed_by_DFT": {"cell_angstrom": [[5.964, 0.0, 0.0], [0.0, 13.133, 0.0], [0.0, 0.0, 28.774]], "elements": ["O", "O", "O", "O", "Hf", "Hf", "Si", "Si", "O", "O", "O", "O", "Hf", "Hf", "Si", "Si", "O", "O", "O", "O", "O", "O", "O", "O", "O", "O", "O", "O", "Hf", "Hf", "Si", "Si", "O", "O", "O", "O", "Hf", "Hf", "Si", "Si", "O", "O", "O", "O", "O", "O", "O", "O", "O", "O", "O", "O", "Hf", "Hf", "O", "O", "Si", "Si", "O", "O", "Hf", "Hf", "Si", "Si", "O", "O", "O", "O", "O", "O", "O", "O", "Pt", "Pt", "Pt", "Pt", "Pt", "Pt", "Pt", "Pt", "Pt", "Pt", "Pt", "Pt", "Pt", "Pt", "Pt", "Pt", "Pt", "Pt", "Pt", "Pt", "Pt", "Pt", "Pt", "Pt", "Pt", "Pt", "Pt", "Pt", "Pt", "Pt", "Pt", "Pt", "Pt", "Pt", "Pt", "Pt", "Pt", "Pt", "Pt", "Pt", "Pt", "Pt", "Pt", "Pt", "Pt", "Pt", "Pt", "Pt"], "positions_angstrom": [[2.48, 1.641, 5.5], [2.48, 8.208, 5.5], [3.483, 4.925, 5.5], [3.483, 11.491, 5.5], [5.156, 4.925, 6.723], [5.156, 11.491, 6.723], [3.689, 1.642, 6.557], [3.689, 8.208, 6.557], [4.838, 2.825, 6.553], [4.838, 9.391, 6.553], [4.838, 0.458, 6.553], [4.838, 7.025, 6.553], [0.808, 1.642, 6.723], [0.808, 8.208, 6.723], [2.274, 4.925, 6.557], [2.274, 11.491, 6.557], [1.126, 6.108, 6.553], [1.126, 12.674, 6.553], [1.126, 3.742, 6.553], [1.126, 10.308, 6.553], [2.705, 1.642, 7.901], [2.705, 8.208, 7.901], [3.259, 4.925, 7.901], [3.259, 11.492, 7.901], [5.618, 4.925, 8.747], [5.618, 11.492, 8.747], [0.346, 1.642, 8.747], [0.346, 8.208, 8.747], [2.237, 1.642, 9.956], [2.237, 8.208, 9.956], [0.746, 4.925, 9.956], [0.746, 11.492, 9.956], [1.82, 6.139, 9.956], [1.82, 12.706, 9.956], [1.82, 3.711, 9.956], [1.82, 10.277, 9.956], [3.728, 4.925, 9.956], [3.728, 11.492, 9.956], [5.219, 1.642, 9.956], [5.219, 8.208, 9.956], [4.144, 2.856, 9.956], [4.144, 9.423, 9.956], [4.144, 0.427, 9.956], [4.144, 6.994, 9.956], [5.632, 4.926, 11.178], [5.632, 11.49, 11.178], [0.333, 1.641, 11.182], [0.337, 8.208, 11.162], [2.671, 1.64, 12.014], [2.662, 8.204, 11.996], [3.302, 4.895, 12.01], [3.305, 11.518, 12.016], [5.219, 4.938, 13.234], [5.218, 11.475, 13.24], [4.844, 2.864, 13.224], [4.802, 9.398, 13.232], [3.776, 1.64, 13.207], [3.689, 8.206, 13.262], [4.843, 0.416, 13.226], [4.807, 7.019, 13.237], [0.792, 1.638, 13.304], [0.714, 8.208, 13.183], [2.246, 4.96, 13.249], [2.247, 11.454, 13.254], [1.122, 6.137, 13.182], [1.174, 12.676, 13.324], [1.176, 3.737, 13.329], [1.124, 10.276, 13.18], [2.685, 1.642, 14.392], [2.474, 8.204, 14.342], [3.4, 5.118, 14.375], [3.392, 11.308, 14.391], [4.84, 3.806, 16.476], [7.625, 3.757, 16.543], [6.233, 5.994, 16.32], [4.77, 8.159, 16.449], [9.177, 5.919, 16.41], [7.709, 8.22, 16.358], [6.172, 10.375, 16.276], [4.835, 12.591, 16.504], [9.246, 10.443, 16.422], [7.619, 12.6, 16.524], [6.187, 1.617, 16.105], [9.251, 1.631, 16.413], [4.757, 2.224, 18.66], [7.729, 2.219, 18.724], [6.25, 4.457, 18.747], [4.751, 6.618, 18.692], [9.242, 4.395, 18.718], [7.802, 6.609, 18.658], [6.319, 8.786, 18.635], [4.814, 10.975, 18.727], [9.253, 8.836, 18.648], [7.739, 10.993, 18.708], [6.251, 13.212, 18.744], [9.243, 13.166, 18.685], [4.789, 0.674, 20.951], [7.771, 0.674, 20.951], [6.28, 2.863, 20.951], [4.789, 5.052, 20.951], [9.262, 2.863, 20.951], [7.771, 5.052, 20.951], [6.28, 7.241, 20.951], [4.789, 9.43, 20.951], [9.262, 7.241, 20.951], [7.771, 9.43, 20.951], [6.28, 11.618, 20.951], [9.262, 11.618, 20.951], [4.789, 3.593, 23.217], [7.771, 3.593, 23.217], [6.28, 5.782, 23.217], [4.789, 7.97, 23.217], [9.262, 5.782, 23.217], [7.771, 7.97, 23.217], [6.28, 10.159, 23.217], [4.789, 12.348, 23.217], [9.262, 10.159, 23.217], [7.771, 12.348, 23.217], [6.28, 1.404, 23.217], [9.262, 1.404, 23.217]]}, "run_times": ["search of a film's placings with PET-MAD (120 atoms): 82 s on 16 vCPUs (AMD EPYC).", "r²SCAN+rVV10 relaxation of a slab, 5 runs (48 to 120 atoms): 51 to 818 s each on 16 vCPUs (AMD EPYC, Intel Xeon).", "r²SCAN+rVV10 levels of a slab (120 atoms): 82 s on 16 vCPUs (AMD EPYC)."]}